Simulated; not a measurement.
{"series": "the reactions of one O vacancy (at O113, a vacancy of O) in a stack of amorphous Al₂O₃ on amorphous InGaZn₄O₇, by the reagent", "what_changes": "the reagent", "about": "These values are gathered from the members' own records, and the series may have further members that aren't given here. A pair of members is compared in the methods that have both. The methods disagree on it if two put it in opposite orders, each by more than any stated margin, and it's otherwise too close to tell if one is within that margin. Signs are counted likewise. A percentage is null where the mean size is within the margin. Agreement between methods doesn't show that they're right.", "quantities": [{"quantity": "the barrier from the start, in eV", "methods_and_checks": [{"for": ["H that leaves", "a proton that strips its H"], "about": "Plane-wave PAW DFT, with waves that fade out about a cutoff of 510 eV and end at 561, the one k-point (¼, ¼, ¼) and 0.01 eV of Gaussian smearing. A learned potential proposed each route, and r²SCAN and HSE06 each relaxed its ends and its elastic band, unless a member's note says otherwise. The other hybrids are single points on HSE06's path, and the other functionals on r²SCAN's. Each member has its own lowest route, so the partner atoms can differ, as well as what the series changes. A route has a start and an end. Each is this route's own local minimum, with the reactants or the products side by side, and their lowest form can lie well under it. Against 10 measured activation energies of H₂'s reaction with dangling bonds and of the H's loss, with zero-point terms, HSE06 was 0.35 eV off on average (16% of their size). That missed our marks, but beat predicting no change between like cases. The others' mean misses were: HISS 0.36 eV (17%), r²SCAN 0.39 eV (18%). At the Si and Ge of a channel, its barriers counted from H₂ in the gas were on average 0.33 eV too low (21%), and its energies to free an H atom 0.48 eV too high (18%). Some of the measured barriers count from H₂ dissolved in the oxide, which could move that first error by 0.1 eV (6%) either way. Those are all in Si, SiGe, SiC or SiO₂, and no other material's, passivant's or step's energy was checked."}, {"for": ["H₂"], "about": "Plane-wave PAW DFT, with waves that fade out about a cutoff of 510 eV and end at 561, the one k-point (¼, ¼, ¼) and 0.01 eV of Gaussian smearing. A learned potential proposed each route, and r²SCAN and HSE06 each relaxed its ends and its elastic band, unless a member's note says otherwise. The other hybrids are single points on HSE06's path, and the other functionals on r²SCAN's. Each member has its own lowest route, so the partner atoms can differ, as well as what the series changes. A route has a start and an end. Each is this route's own local minimum, with the reactants or the products side by side, and their lowest form can lie well under it. A site alone was relaxed once from the clean stack's structure, with no search for lower forms. Against 10 measured activation energies of H₂'s reaction with dangling bonds and of the H's loss, with zero-point terms, HSE06 was 0.35 eV off on average (16% of their size). That missed our marks, but beat predicting no change between like cases. The others' mean misses were: HISS 0.36 eV (17%), r²SCAN 0.39 eV (18%). At the Si and Ge of a channel, its barriers counted from H₂ in the gas were on average 0.33 eV too low (21%), and its energies to free an H atom 0.48 eV too high (18%). Some of the measured barriers count from H₂ dissolved in the oxide, which could move that first error by 0.1 eV (6%) either way. Those are all in Si, SiGe, SiC or SiO₂, and no other material's, passivant's or step's energy was checked."}], "members": [{"member": "H that leaves", "note": "The step is H in the O vacancy → the vacancy + H on a nearby anion, in a cell of charge +1. In HSE06 and r²SCAN an atom over 5 Å away moves by over 0.4 Å between the ends, so the energies may include a change in the stack itself. The two paths differ in whether In21–O108, Zn60–O253, Al151–O225, In21–O271 and Zn60–O80 change, so some of the functionals' spread may come from that. HSE06's end relaxed to another structure than r²SCAN's, with an atom over 0.7 Å away, so their reaction energies and the barriers from there can't be compared.", "HSE06": 1.58, "HISS": 1.81, "r²SCAN": 1.45}, {"member": "H₂", "note": "The step is the O vacancy + H₂ → 2 H on its cations. In HSE06 the program warned that an end may lie above its minimum, which would make the barrier from it too low. In HSE06 the path dips at least 0.06 eV under its end on that side of the top, so the barrier from that dip is higher. The two paths differ in whether In21–O271, In21–O108, Zn60–O253 and Al173–O201 change, so some of the functionals' spread may come from that.", "HSE06": 0.75, "HISS": 0.83, "r²SCAN": 0.87, "r²SCAN+rVV10": 0.85, "RPBE": 0.8}, {"member": "a proton that strips its H", "note": "The step is H in the O vacancy + H on a nearby anion → the vacancy + H₂, in a cell of charge +2.", "HSE06": 0.83, "HISS": 0.91, "r²SCAN": 0.73}], "agreement": {"margin": 0.05, "all methods": {"on_each_member's_sign": {"agree": 3, "disagree": 0}, "on_each_pair's_order": {"agree": 2, "disagree": 1}}, "HISS against HSE06": {"on_each_member's_sign": {"agree": 3, "disagree": 0}, "on_each_pair's_order": {"agree": 3, "disagree": 0}, "mean_difference": 0.13, "mean_absolute_difference_as_percent_of_the_mean_size": 12.3, "mean_absolute_difference_in_changes_between_members_as_percent_of_their_mean_size": 18.1}, "r²SCAN against HSE06": {"on_each_member's_sign": {"agree": 3, "disagree": 0}, "on_each_pair's_order": {"agree": 2, "disagree": 1}, "mean_difference": -0.0367, "mean_absolute_difference_as_percent_of_the_mean_size": 11.1, "mean_absolute_difference_in_changes_between_members_as_percent_of_their_mean_size": 30.1}}}, {"quantity": "the reverse barrier, in eV", "methods_and_checks": [{"for": ["H that leaves", "a proton that strips its H"], "about": "Plane-wave PAW DFT, with waves that fade out about a cutoff of 510 eV and end at 561, the one k-point (¼, ¼, ¼) and 0.01 eV of Gaussian smearing. A learned potential proposed each route, and r²SCAN and HSE06 each relaxed its ends and its elastic band, unless a member's note says otherwise. The other hybrids are single points on HSE06's path, and the other functionals on r²SCAN's. Each member has its own lowest route, so the partner atoms can differ, as well as what the series changes. A route has a start and an end. Each is this route's own local minimum, with the reactants or the products side by side, and their lowest form can lie well under it. Against 10 measured activation energies of H₂'s reaction with dangling bonds and of the H's loss, with zero-point terms, HSE06 was 0.35 eV off on average (16% of their size). That missed our marks, but beat predicting no change between like cases. The others' mean misses were: HISS 0.36 eV (17%), r²SCAN 0.39 eV (18%). At the Si and Ge of a channel, its barriers counted from H₂ in the gas were on average 0.33 eV too low (21%), and its energies to free an H atom 0.48 eV too high (18%). Some of the measured barriers count from H₂ dissolved in the oxide, which could move that first error by 0.1 eV (6%) either way. Those are all in Si, SiGe, SiC or SiO₂, and no other material's, passivant's or step's energy was checked."}, {"for": ["H₂"], "about": "Plane-wave PAW DFT, with waves that fade out about a cutoff of 510 eV and end at 561, the one k-point (¼, ¼, ¼) and 0.01 eV of Gaussian smearing. A learned potential proposed each route, and r²SCAN and HSE06 each relaxed its ends and its elastic band, unless a member's note says otherwise. The other hybrids are single points on HSE06's path, and the other functionals on r²SCAN's. Each member has its own lowest route, so the partner atoms can differ, as well as what the series changes. A route has a start and an end. Each is this route's own local minimum, with the reactants or the products side by side, and their lowest form can lie well under it. A site alone was relaxed once from the clean stack's structure, with no search for lower forms. Against 10 measured activation energies of H₂'s reaction with dangling bonds and of the H's loss, with zero-point terms, HSE06 was 0.35 eV off on average (16% of their size). That missed our marks, but beat predicting no change between like cases. The others' mean misses were: HISS 0.36 eV (17%), r²SCAN 0.39 eV (18%). At the Si and Ge of a channel, its barriers counted from H₂ in the gas were on average 0.33 eV too low (21%), and its energies to free an H atom 0.48 eV too high (18%). Some of the measured barriers count from H₂ dissolved in the oxide, which could move that first error by 0.1 eV (6%) either way. Those are all in Si, SiGe, SiC or SiO₂, and no other material's, passivant's or step's energy was checked."}], "members": [{"member": "H that leaves", "note": "The step is H in the O vacancy → the vacancy + H on a nearby anion, in a cell of charge +1. The two functionals' paths differ, so only the values on HSE06's are given here. In HSE06 and r²SCAN an atom over 5 Å away moves by over 0.4 Å between the ends, so the energies may include a change in the stack itself. The two paths differ in whether In21–O108, Zn60–O253, Al151–O225, In21–O271 and Zn60–O80 change, so some of the functionals' spread may come from that. HSE06's end relaxed to another structure than r²SCAN's, with an atom over 0.7 Å away, so their reaction energies and the barriers from there can't be compared.", "HSE06": 1.89, "HISS": 2.2}, {"member": "H₂", "note": "The step is the O vacancy + H₂ → 2 H on its cations. In HSE06 the program warned that an end may lie above its minimum, which would make the barrier from it too low. In HSE06 the path dips at least 0.06 eV under its end on that side of the top, so the barrier from that dip is higher. The two paths differ in whether In21–O271, In21–O108, Zn60–O253 and Al173–O201 change, so some of the functionals' spread may come from that.", "HSE06": 0.71, "HISS": 0.75, "r²SCAN": 1.06, "r²SCAN+rVV10": 1.05, "RPBE": 0.93}, {"member": "a proton that strips its H", "note": "The step is H in the O vacancy + H on a nearby anion → the vacancy + H₂, in a cell of charge +2.", "HSE06": 0.88, "HISS": 0.94, "r²SCAN": 0.87}], "agreement": {"margin": 0.05, "all methods": {"on_each_member's_sign": {"agree": 3, "disagree": 0}, "on_each_pair's_order": {"agree": 2, "disagree": 1}}, "HISS against HSE06": {"on_each_member's_sign": {"agree": 3, "disagree": 0}, "on_each_pair's_order": {"agree": 3, "disagree": 0}, "mean_difference": 0.137, "mean_absolute_difference_as_percent_of_the_mean_size": 11.8, "mean_absolute_difference_in_changes_between_members_as_percent_of_their_mean_size": 22.9}, "r²SCAN against HSE06": {"on_each_member's_sign": {"agree": 2, "disagree": 0}, "on_each_pair's_order": {"agree": 0, "disagree": 1}, "mean_difference": 0.17, "mean_absolute_difference_as_percent_of_the_mean_size": 22.6, "mean_absolute_difference_in_changes_between_members_as_percent_of_their_mean_size": 211.8}}}, {"quantity": "the reaction energy, in eV", "methods_and_checks": [{"for": ["H that leaves", "a proton that strips its H"], "about": "Plane-wave PAW DFT, with waves that fade out about a cutoff of 510 eV and end at 561, the one k-point (¼, ¼, ¼) and 0.01 eV of Gaussian smearing. A learned potential proposed each route, and r²SCAN and HSE06 each relaxed its ends and its elastic band, unless a member's note says otherwise. The other hybrids are single points on HSE06's path, and the other functionals on r²SCAN's. Each member has its own lowest route, so the partner atoms can differ, as well as what the series changes. A route has a start and an end. Each is this route's own local minimum, with the reactants or the products side by side, and their lowest form can lie well under it. Against 10 measured activation energies of H₂'s reaction with dangling bonds and of the H's loss, with zero-point terms, HSE06 was 0.35 eV off on average (16% of their size). That missed our marks, but beat predicting no change between like cases. The others' mean misses were: HISS 0.36 eV (17%), r²SCAN 0.39 eV (18%). At the Si and Ge of a channel, its barriers counted from H₂ in the gas were on average 0.33 eV too low (21%), and its energies to free an H atom 0.48 eV too high (18%). Some of the measured barriers count from H₂ dissolved in the oxide, which could move that first error by 0.1 eV (6%) either way. Those are all in Si, SiGe, SiC or SiO₂, and no other material's, passivant's or step's energy was checked."}, {"for": ["H₂"], "about": "Plane-wave PAW DFT, with waves that fade out about a cutoff of 510 eV and end at 561, the one k-point (¼, ¼, ¼) and 0.01 eV of Gaussian smearing. A learned potential proposed each route, and r²SCAN and HSE06 each relaxed its ends and its elastic band, unless a member's note says otherwise. The other hybrids are single points on HSE06's path, and the other functionals on r²SCAN's. Each member has its own lowest route, so the partner atoms can differ, as well as what the series changes. A route has a start and an end. Each is this route's own local minimum, with the reactants or the products side by side, and their lowest form can lie well under it. A site alone was relaxed once from the clean stack's structure, with no search for lower forms. Against 10 measured activation energies of H₂'s reaction with dangling bonds and of the H's loss, with zero-point terms, HSE06 was 0.35 eV off on average (16% of their size). That missed our marks, but beat predicting no change between like cases. The others' mean misses were: HISS 0.36 eV (17%), r²SCAN 0.39 eV (18%). At the Si and Ge of a channel, its barriers counted from H₂ in the gas were on average 0.33 eV too low (21%), and its energies to free an H atom 0.48 eV too high (18%). Some of the measured barriers count from H₂ dissolved in the oxide, which could move that first error by 0.1 eV (6%) either way. Those are all in Si, SiGe, SiC or SiO₂, and no other material's, passivant's or step's energy was checked."}], "members": [{"member": "H that leaves", "note": "The step is H in the O vacancy → the vacancy + H on a nearby anion, in a cell of charge +1. The two functionals' paths differ, so only the values on HSE06's are given here. In HSE06 and r²SCAN an atom over 5 Å away moves by over 0.4 Å between the ends, so the energies may include a change in the stack itself. The two paths differ in whether In21–O108, Zn60–O253, Al151–O225, In21–O271 and Zn60–O80 change, so some of the functionals' spread may come from that. HSE06's end relaxed to another structure than r²SCAN's, with an atom over 0.7 Å away, so their reaction energies and the barriers from there can't be compared.", "HSE06": -0.32, "HISS": -0.39}, {"member": "H₂", "note": "The step is the O vacancy + H₂ → 2 H on its cations. In HSE06 the program warned that an end may lie above its minimum, which would make the barrier from it too low. In HSE06 the path dips at least 0.06 eV under its end on that side of the top, so the barrier from that dip is higher. The two paths differ in whether In21–O271, In21–O108, Zn60–O253 and Al173–O201 change, so some of the functionals' spread may come from that.", "HSE06": 0.04, "HISS": 0.07, "r²SCAN": -0.2, "r²SCAN+rVV10": -0.2, "RPBE": -0.13}, {"member": "a proton that strips its H", "note": "The step is H in the O vacancy + H on a nearby anion → the vacancy + H₂, in a cell of charge +2.", "HSE06": -0.05, "HISS": -0.03, "r²SCAN": -0.14}], "agreement": {"margin": 0.05, "all methods": {"on_each_member's_sign": {"agree": 1, "disagree": 1, "too_close_to_tell": 1}, "on_each_pair's_order": {"agree": 2, "disagree": 1}}, "HISS against HSE06": {"on_each_member's_sign": {"agree": 1, "disagree": 0, "too_close_to_tell": 2}, "on_each_pair's_order": {"agree": 3, "disagree": 0}, "mean_difference": -0.00667, "mean_absolute_difference_as_percent_of_the_mean_size": 29.3, "mean_absolute_difference_in_changes_between_members_as_percent_of_their_mean_size": 27.8}, "r²SCAN against HSE06": {"on_each_member's_sign": {"agree": 0, "disagree": 0, "too_close_to_tell": 2}, "on_each_pair's_order": {"agree": 0, "disagree": 1}, "mean_difference": -0.165, "mean_absolute_difference_as_percent_of_the_mean_size": null, "mean_absolute_difference_in_changes_between_members_as_percent_of_their_mean_size": 166.7}}}]}